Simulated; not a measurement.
{"film": "amorphous InGaZnO₄", "gas": "HBr", "bond": "In–O", "reaction": "In–O + HBr → In–Br + H–O", "method": "Plane-wave PAW DFT in VASP 6.6.1, at Γ, in fixed periodic cells with one molecule and no spin. The learned potential PET-MAD, with D3(BJ), proposed paths from each bond's roomiest sides, chose the bonds that DFT repeats, and chose the optimiser's steps. r²SCAN+rVV10 converged every minimum and saddle on its own forces at 400 eV, and relaxed down both sides of each saddle. Vibrations, and the energies that an outcome or a doubt quotes, are also at those settings. The other energies are single points at those structures, at 600 eV and with harder PAW datasets for most non-metals, in r²SCAN+rVV10, r²SCAN, rev-vdW-DF2 and PBE0-D3(BJ), of which the last three may prefer other structures. The top and the products were also tried as a triplet and with opposed spins, in r²SCAN+rVV10.", "cells": "The film is modelled by 6 periodic cells, with no surface, which were chosen from 8 for a low energy and a wide gap. First the learned potential PET-MAD-S 1.6 quenched them from the melt at a median of about 60 K/ps, with springs to keep hot anions from pairing. r²SCAN, in an earlier build of our DFT code, then aged each by keeping whichever of over 100 local disturbances lowered it, and r²SCAN+rVV10 relaxed it to zero stress. This record uses 3 of them, with their atoms relaxed again in VASP.", "atoms_in_a_cell": {"Ga": 15, "In": 15, "O": 60, "Zn": 15}, "check_against_measurements": "These reactions missed our check against the literature, which is thin, and covers only H₂O and H₂ at Si–O, Ge–O, Si–Si and Si–N. With zero-point energies, r²SCAN+rVV10's lowest energies of reaction were 0.5 to 1.6 eV under four measured enthalpies, in silica, a sodium silicate and amorphous silicon, with one sign right. That mean error of 1.1 eV, or 530% of their size, misses both our first mark of 35% and the looser 0.3 eV that replaced it. Looking afterwards, we found each measured value between our lowest and typical ones, so these quickly made cells' most strained bonds are probably weaker than those that such measurements see. Only two of three measured orders were right, as H₂ came out harder to free from silicon than from its nitride. Two barriers met their mark of 25% on average, which says little: H₂'s release from silicon was 36% too high, and SiO₂'s typical barrier for H₂O matched a value that a model only extrapolates from the growth of cracks.", "known_errors": "In 14 such reactions of small molecules, all four functionals put the top too low against CCSD(T), by 0.16 to 0.23 eV on average (12 to 18%). So their agreement doesn't bound the error, and a rate may be 10³ to 10⁴ times too high at 25 °C, though tunnelling would raise the true one. Their energies of reaction were 0.03 to 0.05 eV off (4 to 8%). At 26 bonds in films, none of them a sulphide or selenide, our second DFT code agreed in r²SCAN+rVV10 to about 0.01 eV (1 to 2%). So did a 2×2×2 mesh, but for In₂O₃ and silicon's Si–Si, where it was 0.05 to 0.08 eV higher (3 to 13%). The search can miss the molecule's lowest pose near a bond, which leaves a barrier too low. The rest is by the learned potential. In a cell twice as wide, tops moved by 0.05 eV on average (3%) and products by 0.08 eV (13%), mostly down. The choice of random bonds leaves a typical value unsure by about 0.2 eV (11% of a top, and 27% of an energy of reaction), and a lowest value depends on these cells' few most strained bonds. The search is less sure in a film with a metal. In three of six such cases, twice the effort found a top or products 0.3 to 0.4 eV lower (about half the lowest values' mean size). It moved medians by up to 0.4 eV (45% of their mean size) for H₂O, and by up to 1.9 eV (160%) for HBr in Al₂O₃, so a large molecule's typical values in a dense film mean little.", "definitions": "The molecule H–Y splits across one of the film's bonds M–X, to give M–Y and X–H. Here M is In, X is O, and Y is the molecule's Br. At a metal, Y usually ends among several cations, of which M is only one and needn't be the nearest, so a film's different bonds can give much the same products. Energies over the free gas include the strain of making room in a cell of fixed volume, which a surface would spare, and which can outweigh the bonds' own energies in a dense film or for a large molecule. The molecule reacts alone, inside the film. A second molecule, a surface, a charge or a radical can lower the barrier greatly. Other reactions, as where H goes to an atom that isn't bonded to M, weren't searched, and may be easier or end lower. These products too may lie lower once they have moved further apart. The top is the path's highest saddle, and the barrier counts from the lowest minimum found before it, which is usually the intact molecule near the bond or bound to M. Its way through the film to that minimum isn't included, and may be the slower step. The potential also proposed other forms of the molecule and of the products near the path's two ends, and the ways between those and the path weren't followed. The energy of reaction is that of the products' lowest form found. Where the film relaxed lower once the gas was taken away, energies count from that. Rates are for one bond, by harmonic transition-state theory, with no tunnelling or back reaction. Only the molecule, M, X and X's own H vibrate, none more softly than 60 cm⁻¹. A prefactor goes with the barrier as given, and so holds the zero-point term. The rate at 1 bar is the rate once there times the chance that a molecule is there, in equilibrium with an ideal gas, and free energies have each gas at 1 bar. The film needn't last at these temperatures.", "search": "The cells have 242 such bonds. The potential searched 24 at random, and 24 more whose tops or products were their cell's lowest in a quicker look at the rest. At the random ones it found the molecule falling apart once it was put there at 19, the molecule splitting at another bond first at 3, a saddle at 1 and products that didn't last at 1. Those counts aren't DFT's.", "summary_eV": {"the lowest top over the free gas": {"note": "Of the 6 bonds studied, the molecule falls apart with no barrier once it's put there at 4 and falls apart from a start with the bond already open at 2. The lowest start from which it falls apart lies about 1.3 eV over the free gas, in r²SCAN+rVV10."}, "the barrier at the bond with the lowest top": {"note": "Of the 6 bonds studied, the molecule falls apart with no barrier once it's put there at 4 and falls apart from a start with the bond already open at 2."}, "the lowest energy of reaction": {"r²SCAN+rVV10": -0.39, "r²SCAN": 0.07, "rev-vdW-DF2": 0.08, "PBE0-D3(BJ)": -0.5, "note": "With the gas taken from the path's start, the film relaxes to a form 0.38 eV over its first, so energies over the bare film may be too high by as much."}, "a typical top over the free gas": {"note": "Of the 3 typical bonds studied, the molecule falls apart with no barrier once it's put there at 2 and falls apart from a start with the bond already open at 1."}, "a typical barrier": {"note": "None is given at a metal, where it would mostly measure dragging a bound molecule from another cation to a crowded bond."}, "a typical energy of reaction": {"r²SCAN+rVV10": 1.56, "r²SCAN": 2.03, "rev-vdW-DF2": 1.85, "PBE0-D3(BJ)": 1.46, "note": "It's over 3 bonds. M and X stay bonded at 2 of them."}}, "methods_agree_on": {"the sign of the lowest energy of reaction": false, "the sign of a typical energy of reaction": true, "the order of their energies of reaction": false}, "bonds": [{"cell": 1, "atoms_M_and_X": [23, 52], "chosen_for": "being typical", "outcome": "Once put beside the bond, the molecule falls apart with no barrier. It was let go from a structure that the potential had relaxed with the molecule held together, which is no minimum, and which r²SCAN+rVV10 at 400 eV puts about 3.3 eV over the free gas. M and X stay bonded in the products.", "over_the_free_gas_and_the_bare_film_eV": {"products": {"r²SCAN+rVV10": 1.91, "r²SCAN": 2.36, "rev-vdW-DF2": 2.27, "PBE0-D3(BJ)": 1.74}}, "r²SCAN+rVV10": {"zero-point_energies_to_add_eV": {"products": 0.17}, "bare_film": {"M's_neighbours_Å": "O 2.10, O 2.15, O 2.17, O 2.19, O 2.32, O 2.35", "X's_neighbours_Å": "In 2.16, In 2.17, In 2.19, In 2.56", "angles_at_X_from_M_degrees": [108, 112, 139], "distances_Å": {"M–X": 2.19}, "Bader_charges": {"M": 1.96, "X": -1.28}, "gap_at_Γ_eV": {"r²SCAN+rVV10": 1.49, "PBE0-D3(BJ)": 3.42}}, "products": {"distances_Å": {"M–X": 2.49, "M–Y": 2.64, "Y–H": 2.12, "X–H": 0.98}, "Bader_charges": {"M": 1.94, "X": -1.25, "Y": -0.58, "H": 0.54}, "Y's_neighbours_Å": "Zn 2.60, In 2.64, In 3.03, In 3.13", "other_bonds_changed": {"made": {"In–Br(Y)": 1, "Zn–Br(Y)": 1}, "parted": {"In–O(X)": 1}}, "gap_at_Γ_eV": {"r²SCAN+rVV10": 1.05, "PBE0-D3(BJ)": 2.82}}, "atoms_about_M_in_the_products_Å": "In(M) 0.00 0.00 0.00; O 1.30 0.97 -1.33; O -0.79 1.98 0.01; O -1.42 -0.14 -1.60; O 1.60 -1.56 -0.29; O 1.59 0.47 1.62; H(H) -1.24 -1.68 1.33; O(X) -1.16 -2.15 0.48; Br(Y) -1.73 0.28 1.97; O 1.16 -1.91 2.77; In -3.33 -2.08 0.03; In -0.79 -2.25 3.57; O -0.31 -4.18 -1.30; O -0.62 -0.33 4.46; In -0.96 -4.36 0.73; O -4.40 -0.85 1.21; O -2.95 -2.13 3.47; Zn -3.95 -0.40 3.16; O -1.21 -4.22 2.80; O -3.11 -4.13 0.64", "rates": {"25 °C": {"free_energy_of_reaction_eV": 2.55}, "400 °C": {"free_energy_of_reaction_eV": 3.16}, "900 °C": {"free_energy_of_reaction_eV": 3.96}}}}, {"cell": 1, "atoms_M_and_X": [27, 85], "chosen_for": "a low top", "outcome": "With the bond already open, the molecule falls apart. It was let go from a structure that the potential had relaxed with the molecule held together, which is no minimum, and which r²SCAN+rVV10 at 400 eV puts about 1.3 eV over the free gas. ", "over_the_free_gas_and_the_bare_film_eV": {"products": {"r²SCAN+rVV10": -0.39, "r²SCAN": 0.07, "rev-vdW-DF2": 0.08, "PBE0-D3(BJ)": -0.5}}, "r²SCAN+rVV10": {"zero-point_energies_to_add_eV": {"products": 0.18}, "bare_film": {"M's_neighbours_Å": "O 2.09, O 2.12, O 2.20, O 2.21, O 2.25", "X's_neighbours_Å": "Zn 1.93, In 2.09, In 2.10", "angles_at_X_from_M_degrees": [93, 132], "distances_Å": {"M–X": 2.09}, "Bader_charges": {"M": 1.92, "X": -1.24}, "gap_at_Γ_eV": {"r²SCAN+rVV10": 1.49, "PBE0-D3(BJ)": 3.42}}, "products": {"distances_Å": {"M–X": 3.74, "M–Y": 2.79, "Y–H": 2.38, "X–H": 0.97}, "Bader_charges": {"M": 1.88, "X": -1.27, "Y": -0.61, "H": 0.6}, "Y's_neighbours_Å": "Ga 2.78, In 2.79, In 3.10, In 3.17", "other_bonds_changed": {"made": {"Ga–Br(Y)": 1, "In(M)–O": 2, "O–Zn": 1}, "parted": {"In(M)–O": 1}}, "gap_at_Γ_eV": {"r²SCAN+rVV10": 1.36, "PBE0-D3(BJ)": 3.05}}, "atoms_about_M_in_the_products_Å": "In(M) 0.00 0.00 0.00; O -1.21 0.60 -1.60; O -1.71 -1.38 0.13; O 1.39 -0.34 1.71; O 1.98 0.72 -0.76; O -1.21 0.85 1.79; Br(Y) 0.59 -2.23 -1.57; Zn -1.64 -1.09 2.08; O 0.00 2.94 -0.28; Zn 2.92 -0.61 0.40; H(H) 1.67 -2.69 0.51; Ga -1.91 -3.06 -0.67; O(X) 2.64 -2.61 0.47; O 1.84 -0.40 -3.34; In 3.17 -4.01 -1.08; O 2.31 -3.86 2.92; Zn 3.99 -3.10 2.12; O 2.18 -4.23 -2.93; O 5.10 -3.23 0.59", "rates": {"25 °C": {"free_energy_of_reaction_eV": 0.25}, "400 °C": {"free_energy_of_reaction_eV": 0.86}, "900 °C": {"free_energy_of_reaction_eV": 1.64}}}, "doubts": ["Some of these results are doubtful; see the notes after them."], "notes_on_the_results": {"doubts": ["With the gas taken from the path's start, the film relaxes to a form 0.38 eV over its first, so energies over the bare film may be too high by as much."]}}, {"cell": 1, "atoms_M_and_X": [29, 59], "chosen_for": "low products", "outcome": "Once put beside the bond, the molecule falls apart with no barrier. It was let go from a structure that the potential had relaxed with the molecule held together, which is no minimum, and which r²SCAN+rVV10 at 400 eV puts about 2.7 eV over the free gas. The products' lowest form is 0.13 eV under the path's own end.", "over_the_free_gas_and_the_bare_film_eV": {"products": {"r²SCAN+rVV10": -0.36, "r²SCAN": 0.14, "rev-vdW-DF2": -0.18, "PBE0-D3(BJ)": -0.4}}, "r²SCAN+rVV10": {"zero-point_energies_to_add_eV": {"products": 0.17}, "bare_film": {"M's_neighbours_Å": "O 2.07, O 2.10, O 2.18, O 2.22, O 2.23, O 2.44", "X's_neighbours_Å": "Ga 1.87, In 2.07, In 2.13", "angles_at_X_from_M_degrees": [98, 159], "distances_Å": {"M–X": 2.07}, "Bader_charges": {"M": 1.93, "X": -1.29}, "gap_at_Γ_eV": {"r²SCAN+rVV10": 1.49, "PBE0-D3(BJ)": 3.42}}, "products": {"distances_Å": {"M–X": 3.31, "M–Y": 2.64, "Y–H": 2.98, "X–H": 0.99}, "Bader_charges": {"M": 1.88, "X": -1.32, "Y": -0.58, "H": 0.62}, "Y's_neighbours_Å": "In 2.64, Zn 2.69, In 2.69", "other_bonds_changed": {"made": {"Ga–O": 2, "Ga–O(X)": 1, "In–Br(Y)": 1, "In–O": 2, "Zn–Br(Y)": 1}, "parted": {"Ga–O": 1, "In–O(X)": 1, "In–O": 1}}, "gap_at_Γ_eV": {"r²SCAN+rVV10": 1.54, "PBE0-D3(BJ)": 3.46}}, "atoms_about_M_in_the_products_Å": "In(M) 0.00 0.00 0.00; O 0.32 2.03 -0.34; O -0.48 -2.06 0.04; O 0.33 -0.40 -2.09; O -0.23 -0.31 2.18; O 1.99 0.41 1.02; Br(Y) -2.54 0.59 -0.46; H(H) -1.09 1.32 2.05; In 0.93 -2.24 1.69; Ga 2.18 2.04 -0.14; O(X) -1.31 2.28 2.01; Ga -1.00 3.23 0.20; In 1.64 0.63 3.06; Zn -1.62 -0.94 3.34; O -2.48 -0.49 -3.25; O -2.85 3.66 0.10; O -0.05 4.54 1.10; O 0.63 1.88 4.29; Ga -0.70 2.97 3.69; Zn -3.79 0.88 -2.82; In -4.28 2.15 0.86; O -5.32 0.24 0.51; O -2.30 2.96 4.57", "rates": {"25 °C": {"free_energy_of_reaction_eV": 0.28}, "400 °C": {"free_energy_of_reaction_eV": 0.9}, "900 °C": {"free_energy_of_reaction_eV": 1.71}}}}, {"cell": 2, "atoms_M_and_X": [23, 48], "chosen_for": "being typical", "outcome": "With the bond already open, the molecule falls apart. It was let go from a structure that the potential had relaxed with the molecule held together, which is no minimum, and which r²SCAN+rVV10 at 400 eV puts about 3.4 eV over the free gas. ", "over_the_free_gas_and_the_bare_film_eV": {"products": {"r²SCAN+rVV10": 1.31, "r²SCAN": 1.78, "rev-vdW-DF2": 1.61, "PBE0-D3(BJ)": 1.25}}, "r²SCAN+rVV10": {"zero-point_energies_to_add_eV": {"products": 0.17}, "bare_film": {"M's_neighbours_Å": "O 2.06, O 2.07, O 2.08, O 2.20, O 2.39", "X's_neighbours_Å": "Zn 1.93, Zn 2.00, In 2.20, In 2.22", "angles_at_X_from_M_degrees": [103, 104, 105], "distances_Å": {"M–X": 2.2}, "Bader_charges": {"M": 1.9, "X": -1.26}, "gap_at_Γ_eV": {"r²SCAN+rVV10": 1.32, "PBE0-D3(BJ)": 3.24}}, "products": {"distances_Å": {"M–X": 3.8, "M–Y": 2.71, "Y–H": 3.04, "X–H": 0.98}, "Bader_charges": {"M": 1.88, "X": -1.26, "Y": -0.56, "H": 0.62}, "Y's_neighbours_Å": "Ga 2.44, Zn 2.60, In 2.71, Ga 2.79", "other_bonds_changed": {"made": {"Ga–Br(Y)": 2, "In–O": 3, "In(M)–O": 2, "O–Zn": 1, "Zn–Br(Y)": 1}, "parted": {"Ga–O": 1, "In(M)–O": 1, "O–Zn": 1}}, "gap_at_Γ_eV": {"r²SCAN+rVV10": 1.29, "PBE0-D3(BJ)": 3.1}}, "atoms_about_M_in_the_products_Å": "In(M) 0.00 0.00 0.00; O 1.30 1.45 0.66; O -1.65 1.38 -0.06; O 0.69 -1.50 1.39; O -1.10 -1.24 -1.45; O 0.77 0.61 -2.11; O 1.57 -1.92 -1.02; Br(Y) -2.16 -0.94 1.34; H(H) -1.03 1.82 1.90; Ga 0.53 -1.26 -2.52; Ga -0.05 -1.25 3.13; O 0.94 0.29 3.29; O(X) -1.26 2.39 2.67; Zn 0.43 3.59 2.62; O -1.56 -0.66 4.17; In -3.38 2.78 1.93; Zn -1.44 1.36 4.36; Ga -3.27 -3.06 1.84; O -2.36 4.27 0.78; Zn -3.47 -0.80 3.58; O -4.80 -1.74 1.38; O -3.18 1.97 4.88", "rates": {"25 °C": {"free_energy_of_reaction_eV": 1.95}, "400 °C": {"free_energy_of_reaction_eV": 2.57}, "900 °C": {"free_energy_of_reaction_eV": 3.37}}}}, {"cell": 3, "atoms_M_and_X": [18, 82], "chosen_for": "a low top", "outcome": "Once put beside the bond, the molecule falls apart with no barrier. It was let go from a structure that the potential had relaxed with the molecule held together, which is no minimum, and which r²SCAN+rVV10 at 400 eV puts about 1.4 eV over the free gas. M and X stay bonded in the products.", "over_the_free_gas_and_the_bare_film_eV": {"products": {"r²SCAN+rVV10": 0.05, "r²SCAN": 0.53, "rev-vdW-DF2": 0.34, "PBE0-D3(BJ)": -0.03}}, "r²SCAN+rVV10": {"zero-point_energies_to_add_eV": {"products": 0.17}, "bare_film": {"M's_neighbours_Å": "O 2.12, O 2.17, O 2.19, O 2.20, O 2.21, O 2.21", "X's_neighbours_Å": "Zn 1.92, In 2.19, In 2.20, In 2.25", "angles_at_X_from_M_degrees": [93, 98, 128], "distances_Å": {"M–X": 2.19}, "Bader_charges": {"M": 1.95, "X": -1.28}, "gap_at_Γ_eV": {"r²SCAN+rVV10": 1.43, "PBE0-D3(BJ)": 3.34}}, "products": {"distances_Å": {"M–X": 2.54, "M–Y": 2.93, "Y–H": 2.74, "X–H": 0.98}, "Bader_charges": {"M": 1.94, "X": -1.3, "Y": -0.6, "H": 0.62}, "Y's_neighbours_Å": "Zn 2.58, Zn 2.73, In 2.93, Ga 2.94", "other_bonds_changed": {"made": {"Zn–Br(Y)": 2}}, "gap_at_Γ_eV": {"r²SCAN+rVV10": 1.4, "PBE0-D3(BJ)": 3.21}}, "atoms_about_M_in_the_products_Å": "In(M) 0.00 0.00 0.00; O -0.72 -1.78 -0.87; O -1.01 0.99 -1.66; O 1.16 -0.87 1.64; O 1.94 -0.69 -0.78; O 0.89 2.03 -0.03; O(X) -2.24 -0.57 1.06; Br(Y) -1.02 1.75 2.11; H(H) -2.97 0.07 1.19; In -3.03 1.14 -1.00; In -2.75 -2.16 -0.26; Zn -2.39 -1.30 2.87; Zn -2.74 3.57 1.48; O -4.69 0.49 0.46; Zn -2.08 0.87 4.46; Ga 0.69 2.24 4.45; O -3.66 0.00 3.59; O -1.08 2.62 4.80; In -5.40 -1.04 2.04", "rates": {"25 °C": {"free_energy_of_reaction_eV": 0.68}, "400 °C": {"free_energy_of_reaction_eV": 1.27}, "900 °C": {"free_energy_of_reaction_eV": 2.04}}}}, {"cell": 3, "atoms_M_and_X": [29, 66], "chosen_for": "being typical", "outcome": "Once put beside the bond, the molecule falls apart with no barrier. It was let go from a structure that the potential had relaxed with the molecule held together, which is no minimum, and which r²SCAN+rVV10 at 400 eV puts about 3.6 eV over the free gas. M and X stay bonded in the products.", "over_the_free_gas_and_the_bare_film_eV": {"products": {"r²SCAN+rVV10": 1.46, "r²SCAN": 1.93, "rev-vdW-DF2": 1.68, "PBE0-D3(BJ)": 1.4}}, "r²SCAN+rVV10": {"zero-point_energies_to_add_eV": {"products": 0.17}, "bare_film": {"M's_neighbours_Å": "O 2.08, O 2.14, O 2.17, O 2.17, O 2.19, O 2.37", "X's_neighbours_Å": "Ga 2.01, Ga 2.06, In 2.08, In 2.12", "angles_at_X_from_M_degrees": [104, 122, 131], "distances_Å": {"M–X": 2.08}, "Bader_charges": {"M": 1.97, "X": -1.29}, "gap_at_Γ_eV": {"r²SCAN+rVV10": 1.43, "PBE0-D3(BJ)": 3.34}}, "products": {"distances_Å": {"M–X": 2.11, "M–Y": 2.72, "Y–H": 2.69, "X–H": 1.0}, "Bader_charges": {"M": 1.89, "X": -1.32, "Y": -0.63, "H": 0.63}, "Y's_neighbours_Å": "In 2.72, Ga 2.73, Ga 2.76, In 2.94, In 3.12", "other_bonds_changed": {"made": {"Ga–O": 1, "Ga–Br(Y)": 2, "In–Br(Y)": 1, "In–O": 1, "In(M)–O": 1}, "parted": {"Ga–O(X)": 1, "In(M)–O": 2, "O–Zn": 1}}, "gap_at_Γ_eV": {"r²SCAN+rVV10": 1.39, "PBE0-D3(BJ)": 3.29}}, "atoms_about_M_in_the_products_Å": "In(M) 0.00 0.00 0.00; O -0.50 -0.19 -1.98; O(X) 1.87 0.89 -0.43; O -1.26 -1.57 0.75; O 0.73 0.43 1.98; O -1.25 1.83 -0.21; H(H) 2.56 0.18 -0.55; Br(Y) 1.49 -2.26 -0.22; Ga -1.89 1.07 -1.89; Ga 1.58 2.07 1.44; O 1.20 3.39 0.14; In -1.09 -3.65 -0.17; In 2.27 2.67 -1.57; O -0.49 -3.21 -2.23; O 3.98 -0.81 -0.45; O 3.35 1.99 1.81; Ga 3.86 -1.97 1.12; Ga 4.48 0.87 0.68; Ga 1.30 -3.61 -2.63; O 4.32 1.90 -0.89; Ga 4.08 -1.71 -2.11; O 3.16 -3.28 -2.42", "rates": {"25 °C": {"free_energy_of_reaction_eV": 2.1}, "400 °C": {"free_energy_of_reaction_eV": 2.71}, "900 °C": {"free_energy_of_reaction_eV": 3.52}}}}], "run_times": ["r²SCAN+rVV10 relaxation of the film alone, in VASP, 3 runs (105 atoms): 842 to 3,823 s each on 16 vCPUs (AMD EPYC).", "a search for the reaction's paths with the learned potential PET-MAD and D3(BJ), 3 runs (107 atoms): 2,658 to 4,321 s each on 8 vCPUs (Intel Xeon).", "r²SCAN+rVV10 search for the saddle and its two sides, in VASP, with the learned potential PET-MAD choosing the steps, 6 runs (107 atoms): 1,524 to 6,141 s each on 16 vCPUs (AMD EPYC, Intel Xeon).", "r²SCAN+rVV10 relaxation of the products, in VASP, with the learned potential PET-MAD choosing the steps, 6 runs (107 atoms): 611 to 1,305 s each on 16 vCPUs (AMD EPYC).", "single points in r²SCAN+rVV10, then rev-vdW-DF2, then r²SCAN, then PBE0-D3(BJ), in VASP, 10 runs (2 to 107 atoms): 338 to 15,748 s each on 16 vCPUs (AMD EPYC, Intel Xeon).", "r²SCAN+rVV10 vibrations of the reacting atoms, by finite differences, in VASP, 12 runs (105 to 107 atoms): 1,957 to 5,320 s each on 16 vCPUs (AMD EPYC, Intel Xeon).", "r²SCAN+rVV10 single points with no spin, opposed spins and as a triplet, in VASP, 6 runs (107 atoms): 2,448 to 4,904 s each on 16 vCPUs (AMD EPYC, Intel Xeon).", "r²SCAN+rVV10 relaxation of the film once the gas is taken out, in VASP, with the learned potential PET-MAD choosing the steps, 6 runs (105 atoms): 1,917 to 4,962 s each on 16 vCPUs (AMD EPYC, Intel Xeon).", "r²SCAN+rVV10 relaxation and vibrations of the free gas, in VASP (2 atoms): 370 s on 16 vCPUs (AMD EPYC)."]}